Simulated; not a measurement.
{"title": "On fluorinated rutile SnO₂(110), with 9.3 F per nm², one Sn atom takes 2 CF₃COO in exchange for the surface's halide", "sort": "ligand exchange", "process": "A model of a step in thermal atomic layer etching. Materials and reagents are varied systematically, so this pair needn't be a known or workable etch.", "surface": "fluorinated rutile SnO₂(110), with 9.3 F per nm². The reacting atom is one of the top Sn atoms, chosen for its bonds to F. It starts with 5 O and 1 F as neighbours, of which 1 F is terminal.", "notation": "Each energy is that of its equation's right side less the left, so it's negative where energy is released. What isn't in square brackets is a gas.", "series": [{"series": "On fluorides and fluorinated surfaces, a metal atom takes 2 CF₃COO in exchange for the surface's halide", "what_changes": "the surface", "here": "fluorinated rutile SnO₂(110), with 9.3 F per nm²"}, {"series": "On fluorinated rutile SnO₂(110), with 9.3 F per nm², one Sn atom takes 2 of an anionic ligand in exchange for the surface's halide", "what_changes": "the ligand", "here": "CF₃COO"}, {"series": "On fluorinated rutile SnO₂(110), with 9.3 F per nm², one Sn atom takes one CF₃COO after another", "what_changes": "their number", "here": 2}], "method": {"slab": "The slab was cut from the bulk crystal, with 4 trilayers, of which the lowest 2 are held. Some of the top layer's O were each exchanged for two F, at places that were sought with the learned potential PET-MAD and ranked in r²SCAN+rVV10. Its back has the same ending, which is held too. For this record DFT relaxed all but the 78 held atoms of the slab's 156 (Sn₄₈O₈₄F₂₄), in a periodic cell of 11.71 by 11.71 Å at 70° (1.29 nm²) that is 35 Å high.", "dft": "Plane-wave PAW DFT in our DFT code, with a cutoff of 570 eV (around which the plane waves fade out), the Γ point alone, Gaussian smearing of 0.02 eV and a dipole correction. Each gas is one molecule in a box, at the same cutoff. Structures were converged on r²SCAN+rVV10's own forces, to 0.03 eV/Å unless a doubt says otherwise, by our optimiser, in which a learned potential only chooses the next point. Each energy is then a single point with a search for lower electronic states, magnetic ones included. The values in HSE06-D3(BJ), rev-vdW-DF2, RPBE and ωB97M-V are such single points on r²SCAN+rVV10's structures, and not those methods' own minima or saddles. RPBE has no dispersion term, so can put a state that dispersion binds, as it does a large adsorbed molecule, far too high.", "search": "Each changed surface was searched with the potential PET-MAD-S 1.6, learned from r²SCAN without spin, with D3(BJ) added, in 144 to 768 relaxations from random starts, short hot dynamics, ligands placed anew and hops of anions. Only forms in which every ligand is whole and bonded to the reacting atom, and no other metal atom has moved by over 1.6 Å, were counted. Those counts include a deeper search, from new starts and with more moves of anions, for the surface with 2 CF₃COO on its Sn atom and 2 F fewer and the surface without its Sn atom and 4 F. For the surface with 2 CF₃COO on its Sn atom and 2 F fewer, DFT also relaxed a form that was found from another start. The vacancy was also searched without the limit on moves, which gained 0.1 eV at most. More starts were then made from these states' forms and their relatives' (with other ligands, or more or fewer, on this slab or a like one), and most were first relaxed and ranked with a second learned potential. Such a start led DFT to the given form of [the surface with 2 CF₃COO on its Sn atom and 2 F fewer]. This record's counts and times leave out that ranking, and the starts that weren't kept. Molecules' shapes and spins were searched with the learned potential OrbMol-v2. DFT relaxed the lowest one or few of each, and its own lowest is given. A lower form may exist."}, "known_errors": ["This sort missed our check against the temperatures at which chlorosilanes and TiCl₄ begin to etch fluoride powders, which tests only an order. Over 17 cases, the energy of an atom's whole removal from one flat face in r²SCAN+rVV10 put 28 of 38 like pairs (74%) in the measured order, where the mark was 75% and chance gives 50%. Those cases rest on seven slabs, and no other ligand or sort of surface was tested.", "A search with twice the effort and another seed led DFT to a form of one of the changed surfaces over 0.1 eV lower in 11 of 46 repeated cases (by up to 1.33 eV). Those repeats were made without any deeper search. On halides, slabs with 1.5 to 2.1 times the atoms changed 12 cases' energies by 0.076 eV on average (2.1% of their mean size), and by at most 0.22. VASP, on the same structures and where it found the same total moments, changed 26 cases' energies by 0.035 eV on average (1.3% of their mean size), and by at most 0.18. A finer k-mesh changed 24 cases' energies by 0.007 eV on average (0.2% of their mean size), and by at most 0.08.", "With two or more ligands on the atom, one search alone can miss a far lower form. ", "Molecules and crystals passed our check of the changes between like cases, against measured or tabulated enthalpies, which include the vibrations that these energies lack. r²SCAN+rVV10's mean errors, with their shares of the enthalpies' mean size, were 0.17 eV (5%) for 19 sublimations of halides, 0.10 eV (9%) for 13 gaseous dimers and adducts, 0.31 eV (33%) for 9 gas reactions that each exchange two to four F for Cl (half of it from InF₃ alone) and 0.33 eV (35%) for 4 reactions that form gaseous acetylacetonates. In the first two groups its values mostly lie above the enthalpies. On r²SCAN+rVV10's structures the four shares were 4, 8, 50 and 52% in HSE06-D3(BJ); 11, 10, 39 and 46% in rev-vdW-DF2; 43, 42, 41 and 53% in RPBE; 4, 5, 35 and 24% in ωB97M-V.", "Energies are electronic ones, extrapolated to no smearing, with no zero-point, thermal or entropy terms and no spin–orbit coupling. They hold for this slab and coverage, and the slab's size wasn't varied for this case.", "These are differences between minima. No barrier was calculated, nor any decomposition of the ligands, and each gas is the one written molecule, though some would condense or form larger ones."], "doubts": ["Binding on this face changes with the number of layers. On the bare slab, split water is bound about 0.1 eV (6%) more weakly than with five or six."], "values": [{"quantity": "energy to take up the last ligand from its acid", "definition": "[the surface with 1 CF₃COO on its Sn atom and 1 F fewer] + CF₃COOH → [the surface with 2 CF₃COO on its Sn atom and 2 F fewer] + HF", "eV": {"r²SCAN+rVV10": 0.56, "HSE06-D3(BJ)": 0.58, "rev-vdW-DF2": 0.54, "RPBE": 0.74}, "agreement": "The 3 methods with dispersion agree on the sign, and span 0.04 eV, or 7% of r²SCAN+rVV10's value. RPBE, without dispersion, has the same sign as r²SCAN+rVV10."}, {"quantity": "energy for the atom to leave with its ligands", "definition": "[the surface with 2 CF₃COO on its Sn atom and 2 F fewer] → [the surface without its Sn atom and 4 F] + SnF₂(CF₃COO)₂", "eV": {"r²SCAN+rVV10": 4.96, "HSE06-D3(BJ)": 4.86, "rev-vdW-DF2": 3.81, "RPBE": 1.5, "ωB97M-V": 5.09}, "agreement": "The 4 methods with dispersion agree on the sign, and span 1.28 eV, or 26% of r²SCAN+rVV10's value. RPBE, without dispersion, has the same sign as r²SCAN+rVV10."}, {"quantity": "energy for the atom to leave as its plain halide", "definition": "[the starting surface] → [the surface without its Sn atom and 4 F] + SnF₄", "eV": {"r²SCAN+rVV10": 5.96, "HSE06-D3(BJ)": 5.73, "rev-vdW-DF2": 4.69, "RPBE": 2.67, "ωB97M-V": 5.98}, "agreement": "The 4 methods with dispersion agree on the sign, and span 1.29 eV, or 22% of r²SCAN+rVV10's value. RPBE, without dispersion, has the same sign as r²SCAN+rVV10."}, {"quantity": "energy of the whole removal from this site", "definition": "[the starting surface] + 2 CF₃COOH → [the surface without its Sn atom and 4 F] + SnF₂(CF₃COO)₂ + 2 HF", "eV": {"r²SCAN+rVV10": 5.61, "HSE06-D3(BJ)": 5.52, "rev-vdW-DF2": 4.46, "RPBE": 2.78, "ωB97M-V": 5.74}, "agreement": "The 4 methods with dispersion agree on the sign, and span 1.28 eV, or 23% of r²SCAN+rVV10's value. RPBE, without dispersion, has the same sign as r²SCAN+rVV10."}], "notes": ["In the search for the surface with 2 CF₃COO on its Sn atom and 2 F fewer, the learned potential met a form 2.20 eV below the given one, in which a ligand broke up or bonded to another atom than a metal's, and which DFT didn't calculate. That form was passed over, so the state may be metastable.", "With 2 CF₃COO, 2 of the surface's own O have changed site. That state's energy includes this, on which the methods can differ much."], "states": {"about": "All of these are r²SCAN+rVV10's, unless a key names another method. An atom's number is its place in the cell, and a bonded neighbour is any atom within about 1.3 times the sum of the covalent radii. A slab's gap and edges are those of the whole thin slab at its k-points, surface states and underside included, so they aren't the material's own. Where a molecule has no bound empty level, its LUMO is a state of its box. The dipole is the whole cell's, and is positive where its positive end is on top. Numbers differ from state to state. Positions are those of the reacting atom, its ligands and their bonded neighbours, or of the atoms around a vacancy, with the vacuum along +z.", "each": [{"state": "the starting surface", "formula": "Sn₄₈O₈₄F₂₄", "bonded_neighbours_Å": {"Sn139": "F151 1.90, O109 2.09, O123 2.09, O131 2.09, O127 2.09, O121 2.09"}, "bonds_that_tie_it_to_the_surface_Å": {"Sn139": [2.09, 2.09, 2.09, 2.09, 2.09]}, "bader_charges_e": {"Sn139": 2.65}, "gap_eV": {"r²SCAN+rVV10": 2.17, "HSE06-D3(BJ)": 3.29}, "band_edges_from_the_vacuum_eV": {"r²SCAN+rVV10": {"highest_filled": -9.93, "lowest_empty": -7.76}, "HSE06-D3(BJ)": {"highest_filled": -10.93, "lowest_empty": -7.64}}, "dipole_e_Å": -0.01, "positions_Å": "O109 7.16 0.92 16.07; O121 9.24 0.74 18.04; O123 6.62 -1.09 18.04; O127 5.08 1.10 18.04; O131 7.70 2.94 18.04; Sn139 7.16 0.92 18.15; F151 7.16 0.92 20.05"}, {"state": "the surface with 1 CF₃COO on its Sn atom and 1 F fewer", "formula": "Sn₄₈C₂O₈₆F₂₆", "other_starts_relaxed_by_dft_lie_higher_by_eV": [0.0, 0.08], "bonded_neighbours_Å": {"Sn139": "O156 2.01, O127 2.08, O131 2.08, O109 2.09, O121 2.09, O123 2.09"}, "bonds_that_tie_it_to_the_surface_Å": {"Sn139": [2.08, 2.08, 2.09, 2.09, 2.09]}, "ligands'_bonds_to_metal_atoms_Å": ["CF₃COO: O156–Sn139 2.01"], "rise_from_its_starting_place_Å": 0.0, "bader_charges_e": {"Sn139": 2.61, "O156": -1.21, "O162": -1.18, "sum over the ligands": -0.64}, "gap_eV": {"r²SCAN+rVV10": 0.66, "HSE06-D3(BJ)": 1.56}, "dipole_e_Å": -0.03}, {"state": "the surface with 2 CF₃COO on its Sn atom and 2 F fewer", "formula": "Sn₄₈C₄O₈₈F₂₈", "other_starts_relaxed_by_dft_lie_higher_by_eV": [0.07, 0.17, 1.19, 1.2, 1.31, 1.57], "bonded_neighbours_Å": {"Sn139": "F149 1.90, O123 2.05, O131 2.10, O127 2.10, O162 2.12, O155 2.12"}, "bonds_that_tie_it_to_the_surface_Å": {"Sn139": [2.05, 2.1, 2.1]}, "ligands'_bonds_to_metal_atoms_Å": ["CF₃COO: O155–Sn139 2.12, O161–Sn144 2.10", "CF₃COO: O162–Sn139 2.12, O168–Sn140 2.10"], "rise_from_its_starting_place_Å": 1.41, "bader_charges_e": {"Sn139": 2.65, "O155": -1.22, "O161": -1.24, "O162": -1.22, "O168": -1.24, "sum over the ligands": -1.31}, "gap_eV": {"r²SCAN+rVV10": 1.87, "HSE06-D3(BJ)": 2.93}, "band_edges_from_the_vacuum_eV": {"r²SCAN+rVV10": {"highest_filled": -8.36, "lowest_empty": -6.49}, "HSE06-D3(BJ)": {"highest_filled": -9.29, "lowest_empty": -6.36}}, "dipole_e_Å": 0.91, "positions_Å": "O123 5.35 3.51 19.30; O127 5.06 1.11 18.24; O131 7.71 2.96 18.23; Sn139 6.51 1.85 19.56; Sn140 4.50 -0.83 18.08; Sn144 9.72 2.82 18.07; F149 7.59 0.33 19.87; O155 7.63 2.84 21.07; C156 8.87 3.02 21.06; C157 9.47 3.74 22.30; F158 10.63 3.19 22.65; F159 8.64 3.69 23.34; F160 9.67 5.02 21.96; O161 9.72 2.75 20.17; O162 5.23 1.11 21.08; C163 4.67 -0.01 21.08; C164 3.92 -0.39 22.39; F165 4.31 0.35 23.41; F166 4.11 -1.67 22.67; F167 2.61 -0.18 22.17; O168 4.58 -0.87 20.17"}, {"state": "CF₃COOH", "formula": "C₂HO₂F₃", "bonded_neighbours_Å": {"H1": "O2 0.97"}, "bader_charges_e": {"H1": 0.61, "O8": -1.18}}, {"state": "HF", "formula": "HF", "bonded_neighbours_Å": {"H1": "F2 0.92"}, "bader_charges_e": {"H1": 0.72, "F2": -0.72}}, {"state": "the surface without its Sn atom and 4 F", "formula": "Sn₄₇O₈₄F₂₀", "other_starts_relaxed_by_dft_lie_higher_by_eV": [0.21, 0.46], "bonded_neighbours_Å": {"O109": "Sn85 1.97, Sn90 1.98", "O121": "Sn135 1.94, Sn143 1.95", "O131": "Sn136 1.94, Sn143 1.95", "O123": "Sn139 1.95, Sn133 1.95", "O127": "Sn139 1.95, Sn134 1.95", "Sn139": "O123 1.95, O127 1.95, O110 2.01, O126 2.16, O129 2.16", "Sn143": "O131 1.95, O121 1.95, O111 2.01, O122 2.11, O132 2.11", "Sn133": "O123 1.95, O128 2.04, O117 2.05, O115 2.06, F144 2.09, F149 2.15"}, "gap_eV": {"r²SCAN+rVV10": 1.68, "HSE06-D3(BJ)": 2.74}, "dipole_e_Å": 1.01, "positions_Å": "O109 7.17 0.92 16.01; O121 9.44 0.78 18.42; O123 6.51 -1.29 18.44; O127 4.86 1.07 18.44; O131 7.81 3.11 18.42; Sn133 7.75 -2.73 18.02; Sn139 4.66 -0.83 18.03; Sn143 9.67 2.67 18.02"}, {"state": "SnF₂(CF₃COO)₂", "formula": "SnC₄O₄F₈", "bonded_neighbours_Å": {"Sn1": "F2 1.89, F3 1.89, O10 2.13, O17 2.13, O11 2.22, O4 2.22, C5 2.50, C12 2.50"}, "bader_charges_e": {"Sn1": 2.63, "F2": -0.7, "F3": -0.7, "O4": -1.19, "O10": -1.18, "O11": -1.19, "O17": -1.18}, "homo_lumo_gap_eV": {"r²SCAN+rVV10": 5.94, "HSE06-D3(BJ)": 7.16}, "positions_Å": "Sn1 7.93 7.61 9.38; F2 9.20 6.75 8.27; F3 6.63 6.26 9.65; O4 7.15 8.76 11.11; C5 8.13 8.33 11.77; C6 8.34 8.74 13.24; F7 8.57 7.66 13.98; F8 7.28 9.38 13.71; F9 9.41 9.55 13.30; O10 8.98 7.55 11.24; O11 8.75 9.60 8.84; C12 7.77 9.74 8.07; C13 7.58 11.03 7.26; F14 7.25 10.75 6.01; F15 8.69 11.76 7.26; F16 6.59 11.74 7.82; O17 6.89 8.83 7.97"}, {"state": "SnF₄", "formula": "SnF₄", "bonded_neighbours_Å": {"Sn1": "F5 1.88, F4 1.88, F2 1.88, F3 1.88"}, "bader_charges_e": {"Sn1": 2.72, "F5": -0.68}}]}, "run_times": ["r²SCAN+rVV10 relaxation in our DFT code, with the learned potential PET-MAD choosing the steps, 16 runs (151 to 168 atoms): 68 to 310 s each on 16 vCPUs (AMD EPYC, AMD EPYC 9755, Intel Xeon).", "r²SCAN+rVV10 single point in our DFT code, with a search for lower electronic states, 16 runs (151 to 168 atoms): 98 to 334 s each on 16 vCPUs (AMD EPYC, AMD EPYC 9755, Intel Xeon).", "search for low forms with the learned potential PET-MAD and D3(BJ), 7 runs (151 to 168 atoms): 1,591 to 5,797 s each on 16 vCPUs (AMD EPYC, Intel Xeon).", "search for low forms with the learned potential PET-MAD and D3(BJ) (156 atoms): 2,001 s on 32 vCPUs (Intel Xeon).", "rev-vdW-DF2 single point in our DFT code, with a search for lower electronic states, 5 runs (151 to 168 atoms): 67 to 197 s each on 16 vCPUs (AMD EPYC, AMD EPYC 9755, Intel Xeon).", "RPBE single point in our DFT code, with a search for lower electronic states, 5 runs (151 to 168 atoms): 55 to 143 s each on 16 vCPUs (AMD EPYC, AMD EPYC 9755, Intel Xeon).", "HSE06-D3(BJ) single point in our DFT code, with a search for lower electronic states (156 atoms): 15 s on one H200.", "ωB97M-V single point in our DFT code, with a search for lower electronic states (156 atoms): 35 s on one H200.", "HSE06-D3(BJ) single point in our DFT code, with a search for lower electronic states, 2 runs (162 to 168 atoms): 20 to 22 s each on one H100.", "ωB97M-V single point in our DFT code, with a search for lower electronic states (168 atoms): 45 s on one H100.", "search for a molecule's low forms with the learned potential OrbMol-v2, 4 runs (2 to 17 atoms): 13 to 34 s each on 8 vCPUs (AMD EPYC, Intel Xeon).", "r²SCAN+rVV10 relaxation of a molecule in our DFT code, with the learned potential OrbMol-v2 choosing the steps, 4 runs (2 to 17 atoms): 12 to 71 s each on 16 vCPUs (AMD EPYC, Intel Xeon).", "r²SCAN+rVV10 single point of a molecule in our DFT code, with a search for lower electronic states, 3 runs (2 to 8 atoms): 32 to 38 s each on 8 vCPUs (AMD EPYC).", "rev-vdW-DF2 single point of a molecule in our DFT code, with a search for lower electronic states, 3 runs (2 to 8 atoms): 18 to 27 s each on 8 vCPUs (AMD EPYC).", "RPBE single point of a molecule in our DFT code, with a search for lower electronic states, 3 runs (2 to 8 atoms): 9 to 14 s each on 8 vCPUs (AMD EPYC).", "HSE06-D3(BJ) single point of a molecule in our DFT code, with a search for lower electronic states, 2 runs (5 to 8 atoms): 10 to 15 s each on one H200.", "ωB97M-V single point of a molecule in our DFT code, with a search for lower electronic states, 2 runs (5 to 8 atoms): 13 to 19 s each on one H200.", "HSE06-D3(BJ) single point of a molecule in our DFT code, with a search for lower electronic states (2 atoms): 19 s on 8 vCPUs (AMD EPYC).", "ωB97M-V single point of a molecule in our DFT code, with a search for lower electronic states (2 atoms): 66 s on 8 vCPUs (AMD EPYC).", "HSE06-D3(BJ) single point in our DFT code, with a search for lower electronic states, 2 runs (151 atoms): 732 to 964 s each on 16 vCPUs (AMD EPYC, Intel Xeon).", "ωB97M-V single point in our DFT code, with a search for lower electronic states, 2 runs (151 atoms): 1,204 to 1,850 s each on 16 vCPUs (AMD EPYC, Intel Xeon).", "r²SCAN+rVV10 single point of a molecule in our DFT code, with a search for lower electronic states (17 atoms): 88 s on 16 vCPUs (Intel Xeon).", "rev-vdW-DF2 single point of a molecule in our DFT code, with a search for lower electronic states (17 atoms): 30 s on 16 vCPUs (AMD EPYC).", "RPBE single point of a molecule in our DFT code, with a search for lower electronic states (17 atoms): 18 s on 16 vCPUs (AMD EPYC).", "HSE06-D3(BJ) single point of a molecule in our DFT code, with a search for lower electronic states (17 atoms): 10 s on one H100.", "ωB97M-V single point of a molecule in our DFT code, with a search for lower electronic states (17 atoms): 18 s on one H100."]}